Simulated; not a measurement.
{"formula": "InTaSe2", "space_group": "P-6m2", "property": "orbital make-up of the electronic states", "method": {"name": "r²SCAN, with Löwdin's projections of the states", "program": "our DFT code", "known_error": "In our tests on 61 crystals, our DFT code and VASP agreed within 0.05 eV on a centre and 1 point on a share nine times in ten, but another choice of orbitals often changes a share by 10 to 60% of itself, and typically moves a centre by 0.1 eV, or by 0.3 for an early metal's d and 0.7 for a metal's p."}, "notes": ["Our DFT code projects the states on free atoms' orbitals, made orthogonal by Löwdin's method, and our own script averages over energy, so counts and shares are approximate.", "A shell's centre is the mean energy of the middle 80% of its filled states, over all its element's atoms, and its marks are the means around their 10% and 90% points. Its count includes its share of the bonds, so a formally empty shell has one too.", "Energies are from the Fermi level, and states are counted down to −17 eV. A shell may have gaps between its marks, so its centre is a mean and needn't be a level. Weight in a distant band can pull a mark far out, and the centre too.", "Densities of states are of both spins, and are converged to about 5%, except beside narrow peaks and in dips. Those at the Fermi level are averaged over about 0.1 eV, so beside a steep edge they take in its tail.", "The rest of the states lies in shells that aren't named, such as most elements' outer s, or in no orbital, as between the atoms. Most metals' empty p shells aren't projected on, so their neighbours' counts and shares take in part of that weight.", "These states are calculated without spin–orbit coupling, which would split In 5p, Se 4p and Ta 5d."], "structure": {"cell": {"a": 3.435, "c": 9.345}, "sites": [["In", "1a", 0, 0, 0], ["Ta", "1d", "1/3", "2/3", 0.5], ["Se", "2g", 0, 0, 0.3225]], "relaxed_in": "r²SCAN", "starting_structure": "a calculated one from the Materials Project"}, "values": {"filled_shells": {"In 5s": {"electrons_per_atom": 1.4, "centre_eV": -4.46, "lower_mark_eV": -7.2, "upper_mark_eV": -1.0}, "In 5p": {"electrons_per_atom": 1.5, "centre_eV": null, "lower_mark_eV": null, "upper_mark_eV": -0.5}, "Ta 5d": {"electrons_per_atom": 4.0, "centre_eV": -2.81, "lower_mark_eV": null, "upper_mark_eV": -0.3}, "Se 4p": {"electrons_per_atom": 4.4, "centre_eV": -3.58, "lower_mark_eV": -5.7, "upper_mark_eV": -1.6}}, "states_at_the_fermi_level_per_eV_per_atom": 0.39, "mean_states_per_eV_per_atom_in_ranges_from_the_fermi_level": {"−1.5 to 0 eV": 0.41, "−0.3 to 0 eV": 0.57, "0 to 0.3 eV": 0.3, "0 to 1.5 eV": 0.19}, "shares_at_the_fermi_level_percent": {"Ta 5d": 53, "Se 4p": 17, "In 5p": 16, "In 5s": 9, "the rest": 5}, "states_at_the_fermi_level_per_eV_per_atom_of_its_element": {"In 5s": 0.14, "In 5p": 0.24, "Ta 5d": 0.82, "Se 4p": 0.13}}, "ground_state": {"method": "r²SCAN", "program": "our DFT code", "energy_above_hull_meV_per_atom": 0, "magnetic_order": "none"}, "notes_on_the_results": {"notes": ["Part of In 5p lies far down, among the s bands, which pull its lower mark down to −9.2 eV, and can pull its centre too, which comes out at −3.21 eV, so neither is given as a value.", "Part of Ta 5d lies far down, among the s bands, which pull its lower mark down to −8.6 eV, so that isn't given as a value.", "Within 1.5 eV of the Fermi level the density of states, per eV and atom and averaged over about 0.1 eV, is highest (0.86) at −0.35 eV. It stays above half of that from −0.62 to −0.03 eV. Within 1.5 eV of the Fermi level it is lowest (0.11) at +1.20 eV."]}, "run_times": {"this_property": ["Our DFT code, r²SCAN single point with density of states (4 atoms, 576 k-points, 3,388-point k-mesh for the density of states): 26 s on 4 vCPUs (Intel Xeon)."]}}